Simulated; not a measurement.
{"formula": "V6PdGa", "space_group": "Pm-3", "property": "altermagnetism and spin splitting", "method": {"name": "r²SCAN", "program": "dft", "known_error": "Its classing of a given order agreed with a second analysis for all 137 antiferromagnets in our tests, so it is as sure as the calculated order and structure."}, "notes": ["The remaining notes are on the crystal's structure and ground state.", "r²SCAN can give a metal moments that are too large, or that the real one lacks, and can choose the wrong order."], "caution": "The crystal's structure or ground state is in some doubt; see the notes after the results.", "structure": {"cell": {"a": 4.794}, "sites": [["V", "6f", 0.2494, 0, 0.5], ["Pd", "1a", 0, 0, 0], ["Ga", "1b", 0.5, 0.5, 0.5]], "relaxed_in": "r²SCAN", "starting_structure": "a calculated one, made by putting other elements into a structure from the Materials Project or the Crystallography Open Database and relaxing it with the learned potential PET-OMat"}, "values": {"is_altermagnet": false, "largest_spin_moment_within_a_sphere_μB": 0.84}, "ground_state": {"method": "r²SCAN", "program": "dft", "energy_above_hull_meV_per_atom": 21, "magnetic_order": "antiferromagnetic"}, "notes_on_the_results": {"notes": ["In the calculated order, spins are opposed in all of the V–V pairs at 2.40 Å and in half at 2.94 Å. The real crystal's pattern can be another.", "It isn't an altermagnet, since an inversion takes one spin's atoms to the other's, which makes the two spins' bands the same at every k-point. None of the orders that were searched is one.", "The remaining notes are on the crystal's structure and ground state.", "In its magnetic order, a distortion strains the crystal by up to 0.6% and shifts atoms by up to 0.01 Å, which is averaged out in the structure that is given."]}}